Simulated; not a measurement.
{"material": "amorphous SiO₂/largely crystalline HfO₂ with an oxide layer of 75% Rb and 25% Ge", "family": "dipole layers between amorphous silica and largely crystalline hafnia", "design": {"dopant": "Rb", "codopant": "Ge", "share": 25}, "added_cations_1e14_per_cm2": {"Ge": 1.81, "Rb": 5.44}, "method": "Learned potentials made this structure. NEP89 quenched the two films, and PET-MAD relaxed them, and then, with every mass set to 25 u, melted the middle of the stack at 5000 K, held it at 3200 K for 4.5 ps, cooled it to 1400 K in 9 ps and then to 100 K, and relaxed it. r²SCAN at 500 eV (PAW, Γ point, dipole correction) then relaxed it for up to 12 steps, towards 0.12 eV/Å. Atoms tagged 0 stayed where the potentials put them, and those tagged 2 moved as one body. The undoped stacks' and crystalline oxides' values were calculated beforehand in the DFT code, with the same PAW files. A threshold shift is the vacuum step of a blank, which is the same stack with a layer of HfO₂, less this stack's.", "check_against_measurements": "This method missed its check: for six elements, differences between mean shifts were 0.32 V off, where 0.25 was allowed and predicting no change gives 0.44. That supports a large change's direction, and not its size. The other quantities are unchecked. No measured shift was compared for Ge. No measured shift was compared for Rb.", "limits": "There is no silicon channel, gate metal or fixed charge, and the layer was put at the interface by hand. The potentials have no explicit long-range electrostatics. PET-MAD's energies favour large dipoles more than r²SCAN's do, so it probably exaggerates differences between layers. The slab's free faces can set its gap. The melt's height is fixed by an assumed volume for each oxide, which the added thickness mostly repeats.", "note": "This is one small glass. Its step scatters from glass to glass by 0.6 to 1.2 V, depending on the layer, so only the mean of many is a prediction. A state's shares are as the DFT code divides it among the atoms, and another division would give other shares.", "zero_of_the_shifts": "The blank only adds HfO₂ to HfO₂, which should shift nothing, yet its vacuum step lies 0.26 ± 0.05 V from that of the stack with no layer, for an unknown cause. So the zero of these shifts is unsure by about that much, and those from the blank were mostly more negative than the measured ones.", "threshold_shift_of_all_cells_V": {"mean": -1.638, "standard_error": 0.102, "cells": 123, "mean_from_the_stack_with_no_layer": -1.373}, "r2SCAN": {"vacuum_step_hafnia_less_silica_eV": -1.492, "slab_gap_eV": 3.512, "highest_filled_state_shares": {"O": 0.91, "Si": 0.04, "Hf": 0.0, "Ge": 0.0, "Rb": 0.04}, "lowest_empty_state_shares": {"O": 0.42, "Si": 0.0, "Hf": 0.56, "Ge": 0.01, "Rb": 0.0}, "threshold_shift_V": -0.893, "largest_force_left_eV_per_angstrom": 0.112, "dopants": {"Ge": {"effective_coordination_number": 3.96, "oxygen_bond_angstrom": 1.741, "share_of_its_oxygens_on_Si": 0.12, "share_of_its_oxygens_on_Hf": 0.88}, "Rb": {"effective_coordination_number": 5.6, "oxygen_bond_angstrom": 2.944, "share_of_its_oxygens_on_Si": 0.74, "share_of_its_oxygens_on_Hf": 0.45}}, "Si_O_Si_bridges": 41, "oxygens_on_one_Si": 14, "O_O_bonds": 0}, "structure_from_the_learned_potentials": {"cell_angstrom": [10.5, 10.5, 29.0], "elements": "O Si Si Si O O O Si O O O Si Si O Si O Si Si Si O Si O O Si O O O Si Si O O O O O Si O O Si O O Si O O O O Si O O Si O O O O Si O Si O O O Si Si O O Si O O O O O O O O Hf O O Hf O O O O Hf O O Hf Hf O Hf O O O Hf O Hf O O O O O Hf O Hf O O O Hf O O Hf O O Hf Hf O O Hf O O O O Hf Hf O O O O Hf O Hf O O Hf O O O Hf O O O Hf O Hf O O Hf Ge Rb O O O Rb O Rb Rb O Ge Rb O Rb O", "tags": "111000111110010001101110010110011100010110000011001010110000011100100001212122111212211222111112212121112212111121222211221111222212112222221121111111111111111", "positions_angstrom": [[3.947, 2.527, 13.444], [2.106, 4.622, 10.42], [6.446, 7.281, 9.066], [1.159, 3.825, 5.818], [6.919, 7.622, 5.833], [6.469, 1.469, 6.055], [0.502, 4.31, 9.77], [6.821, 4.755, 14.841], [9.288, 0.439, 12.862], [1.058, 8.689, 15.581], [3.859, 9.833, 11.25], [8.874, 3.632, 6.143], [10.361, 4.846, 8.318], [2.105, 1.222, 12.165], [3.841, 4.795, 5.621], [1.033, 4.197, 7.404], [7.846, 0.888, 6.732], [7.222, 0.556, 9.817], [4.602, 9.757, 9.794], [4.77, 3.497, 5.222], [4.683, 2.435, 14.908], [8.017, 9.887, 10.674], [1.514, 9.772, 10.468], [8.081, 8.376, 6.717], [1.217, 0.791, 8.054], [8.308, 4.326, 15.462], [1.856, 8.238, 7.235], [2.352, 10.19, 11.789], [0.579, 10.435, 9.302], [8.982, 2.022, 6.436], [10.392, 9.069, 8.687], [7.013, 6.322, 10.159], [6.026, 5.536, 16.083], [9.053, 5.18, 18.027], [2.26, 1.358, 6.952], [3.602, 4.779, 7.22], [3.718, 9.927, 8.445], [2.168, 9.573, 14.774], [2.317, 4.683, 5.029], [3.623, 3.013, 15.992], [2.365, 2.623, 12.936], [7.567, 8.204, 8.276], [1.594, 2.268, 5.803], [10.159, 4.002, 5.191], [4.715, 6.122, 5.3], [6.066, 3.047, 6.106], [2.267, 6.146, 10.71], [5.396, 8.365, 9.773], [0.318, 7.854, 7.711], [0.245, 6.421, 8.484], [10.107, 0.868, 10.18], [8.157, 9.908, 6.176], [2.169, 3.762, 11.824], [4.162, 3.597, 8.163], [7.798, 1.749, 10.812], [9.41, 4.989, 16.417], [7.372, 3.883, 5.581], [3.384, 2.216, 7.764], [7.768, 0.681, 8.318], [3.17, 9.232, 7.068], [5.41, 7.195, 6.31], [3.547, 3.977, 9.636], [0.295, 4.116, 16.586], [8.97, 0.635, 11.356], [5.585, 6.609, 7.825], [2.811, 0.039, 6.175], [5.62, 0.522, 9.803], [9.612, 7.793, 6.59], [8.996, 4.578, 7.466], [4.389, 8.449, 6.378], [5.712, 3.369, 7.677], [2.022, 9.327, 13.137], [4.197, 10.468, 23.542], [10.072, 2.935, 19.373], [5.669, 10.469, 22.157], [3.138, 10.356, 19.829], [2.904, 8.726, 23.914], [8.189, 6.968, 21.963], [6.858, 5.635, 13.554], [7.086, 8.431, 20.256], [1.726, 2.392, 16.131], [8.193, 3.468, 21.964], [1.69, 8.816, 20.277], [4.197, 3.469, 23.545], [6.781, 5.222, 22.449], [4.171, 8.473, 19.991], [0.549, 4.68, 18.758], [5.664, 6.97, 22.155], [0.098, 1.718, 23.965], [0.098, 8.72, 23.968], [5.918, 1.846, 18.676], [9.711, 5.19, 20.341], [8.173, 3.596, 19.736], [6.347, 10.42, 17.958], [2.137, 3.467, 18.305], [2.944, 10.47, 21.957], [5.345, 8.718, 23.97], [0.568, 1.216, 17.332], [9.449, 3.468, 23.546], [1.327, 6.635, 18.164], [1.531, 5.223, 22.443], [9.658, 8.085, 18.995], [9.246, 0.36, 19.29], [6.954, 2.022, 20.346], [1.534, 1.721, 22.442], [0.413, 6.972, 22.152], [6.332, 8.546, 15.698], [6.784, 1.719, 22.45], [1.533, 1.216, 20.094], [3.52, 10.323, 17.89], [4.811, 9.808, 16.465], [8.585, 6.708, 19.915], [5.669, 3.47, 22.158], [7.534, 2.82, 18.042], [1.533, 8.721, 22.441], [0.418, 10.471, 22.152], [0.096, 5.22, 23.968], [5.342, 5.22, 23.971], [3.592, 8.895, 15.177], [3.517, 3.636, 19.742], [9.447, 6.97, 23.545], [8.195, 10.463, 21.965], [4.167, 5.74, 19.759], [1.81, 5.161, 20.321], [4.768, 7.544, 17.626], [8.08, 9.497, 18.585], [2.942, 3.471, 21.961], [9.452, 10.467, 23.544], [8.155, 5.222, 23.919], [8.158, 1.721, 23.92], [10.438, 7.978, 17.023], [2.902, 5.225, 23.914], [2.143, 0.617, 15.234], [4.195, 1.621, 19.958], [6.782, 8.72, 22.448], [2.937, 6.979, 21.959], [0.416, 3.472, 22.153], [2.905, 1.722, 23.914], [4.194, 6.971, 23.543], [5.346, 1.719, 23.971], [2.539, 7.058, 19.83], [8.951, 9.265, 16.817], [8.155, 8.719, 23.921], [5.566, 7.144, 19.532], [6.214, 7.141, 16.675], [2.961, 5.921, 15.789], [6.964, 5.392, 20.194], [1.429, 2.967, 14.222], [7.243, 7.239, 18.138], [4.468, 7.041, 12.098], [5.188, 0.977, 15.45], [8.332, 8.397, 13.848], [8.498, 1.409, 15.368], [9.72, 6.509, 15.918], [0.157, 1.313, 19.002], [9.754, 7.119, 10.94], [4.985, 3.572, 18.507], [6.23, 3.975, 11.32], [6.048, 3.314, 14.75]]}, "structure_after_r2SCAN": {"cell_angstrom": [10.5, 10.5, 29.0], "elements": "O Si Si Si O O O Si O O O Si Si O Si O Si Si Si O Si O O Si O O O Si Si O O O O O Si O O Si O O Si O O O O Si O O Si O O O O Si O Si O O O Si Si O O Si O O O O O O O O Hf O O Hf O O O O Hf O O Hf Hf O Hf O O O Hf O Hf O O O O O Hf O Hf O O O Hf O O Hf O O Hf Hf O O Hf O O O O Hf Hf O O O O Hf O Hf O O Hf O O O Hf O O O Hf O Hf O O Hf Ge Rb O O O Rb O Rb Rb O Ge Rb O Rb O", "tags": "111000111110010001101110010110011100010110000011001010110000011100100001212122111212211222111112212121112212111121222211221111222212112222221121111111111111111", "positions_angstrom": [[4.003, 2.452, 13.181], [2.123, 4.601, 10.351], [6.455, 7.287, 9.059], [1.159, 3.825, 5.818], [6.919, 7.622, 5.833], [6.469, 1.469, 6.055], [0.513, 4.305, 9.758], [6.887, 4.612, 14.555], [9.376, 0.328, 12.791], [1.191, 8.588, 15.455], [3.888, 9.82, 11.231], [8.874, 3.632, 6.143], [10.361, 4.846, 8.318], [2.09, 1.188, 11.992], [3.841, 4.795, 5.621], [1.033, 4.197, 7.404], [7.846, 0.888, 6.732], [7.228, 0.569, 9.812], [4.623, 9.771, 9.773], [4.77, 3.497, 5.222], [4.777, 2.289, 14.616], [8.015, 9.885, 10.637], [1.556, 9.707, 10.37], [8.081, 8.376, 6.717], [1.217, 0.791, 8.054], [8.402, 4.172, 15.068], [1.856, 8.238, 7.235], [2.36, 10.152, 11.691], [0.588, 10.423, 9.27], [8.982, 2.022, 6.436], [10.392, 9.069, 8.687], [6.979, 6.353, 10.19], [6.172, 5.38, 15.846], [9.066, 5.05, 17.642], [2.26, 1.358, 6.952], [3.602, 4.779, 7.22], [3.718, 9.927, 8.445], [2.252, 9.451, 14.592], [2.317, 4.683, 5.029], [3.761, 2.813, 15.758], [2.406, 2.564, 12.774], [7.567, 8.204, 8.276], [1.594, 2.268, 5.803], [10.159, 4.002, 5.191], [4.715, 6.122, 5.3], [6.066, 3.047, 6.106], [2.337, 6.126, 10.623], [5.419, 8.388, 9.758], [0.318, 7.854, 7.711], [0.245, 6.421, 8.484], [10.141, 0.857, 10.155], [8.157, 9.908, 6.176], [2.154, 3.763, 11.749], [4.162, 3.597, 8.163], [7.847, 1.737, 10.806], [9.478, 4.853, 16.042], [7.372, 3.883, 5.581], [3.384, 2.216, 7.764], [7.768, 0.681, 8.318], [3.17, 9.232, 7.068], [5.41, 7.195, 6.31], [3.564, 3.961, 9.629], [0.342, 3.973, 16.282], [9.007, 0.604, 11.318], [5.585, 6.609, 7.825], [2.811, 0.039, 6.175], [5.627, 0.546, 9.808], [9.612, 7.793, 6.59], [8.996, 4.578, 7.466], [4.389, 8.449, 6.378], [5.712, 3.369, 7.677], [1.962, 9.235, 12.971], [4.184, 10.298, 23.176], [10.047, 2.778, 18.991], [5.656, 10.299, 21.791], [3.163, 10.222, 19.486], [2.891, 8.555, 23.548], [8.176, 6.797, 21.596], [6.808, 5.535, 13.298], [7.06, 8.267, 19.909], [1.84, 2.247, 15.94], [8.179, 3.298, 21.598], [1.702, 8.683, 19.899], [4.184, 3.298, 23.178], [6.768, 5.051, 22.082], [4.16, 8.32, 19.581], [0.535, 4.523, 18.408], [5.651, 6.799, 21.788], [0.085, 1.548, 23.599], [0.084, 8.549, 23.601], [5.853, 1.657, 18.32], [9.701, 5.015, 19.976], [8.128, 3.412, 19.36], [6.462, 10.274, 17.571], [2.15, 3.29, 17.964], [2.93, 10.299, 21.59], [5.332, 8.547, 23.604], [0.631, 1.022, 17.031], [9.436, 3.298, 23.179], [1.33, 6.468, 17.827], [1.517, 5.053, 22.077], [9.688, 7.914, 18.705], [9.282, 0.219, 19.023], [6.93, 1.829, 19.976], [1.521, 1.55, 22.075], [0.4, 6.802, 21.786], [6.45, 8.403, 15.279], [6.771, 1.548, 22.084], [1.553, 1.089, 19.766], [3.766, 10.329, 17.581], [4.956, 9.671, 16.098], [8.584, 6.532, 19.557], [5.656, 3.299, 21.792], [7.474, 2.645, 17.685], [1.52, 8.551, 22.074], [0.405, 10.3, 21.785], [0.082, 5.05, 23.601], [5.329, 5.05, 23.604], [3.691, 8.741, 14.852], [3.514, 3.494, 19.413], [9.434, 6.799, 23.178], [8.182, 10.292, 21.598], [4.15, 5.611, 19.335], [1.812, 4.991, 19.968], [4.873, 7.458, 17.21], [8.131, 9.354, 18.307], [2.928, 3.301, 21.594], [9.438, 10.296, 23.178], [8.142, 5.051, 23.552], [8.145, 1.551, 23.553], [10.437, 7.813, 16.716], [2.888, 5.055, 23.548], [2.315, 0.495, 15.01], [4.201, 1.488, 19.691], [6.769, 8.549, 22.082], [2.924, 6.808, 21.592], [0.403, 3.301, 21.786], [2.892, 1.552, 23.547], [4.181, 6.8, 23.177], [5.332, 1.548, 23.604], [2.523, 6.902, 19.48], [8.987, 9.12, 16.552], [8.142, 8.548, 23.554], [5.567, 7.001, 19.124], [6.354, 7.031, 16.296], [3.106, 5.724, 15.589], [6.951, 5.215, 19.82], [1.502, 2.87, 14.073], [7.309, 7.118, 17.796], [4.467, 6.942, 12.018], [5.309, 0.807, 15.035], [7.726, 8.162, 12.857], [8.537, 1.191, 15.211], [9.792, 6.365, 15.538], [0.171, 1.163, 18.679], [10.543, 7.256, 11.196], [4.974, 3.413, 18.189], [6.271, 3.932, 11.109], [6.126, 3.176, 14.452]]}, "run_times": ["melt and quench of 2 cells with the learned potential PET-MAD, 64 runs (159 atoms): 2,054 to 6,371 s each on 4 vCPUs (AMD EPYC, Intel Xeon).", "r²SCAN relaxation, 125 runs (159 atoms): 105 to 773 s each on 16 vCPUs (AMD EPYC, Intel Xeon).", "HSE06 single point, 4 runs (159 atoms): 440 to 1,208 s each on 16 vCPUs (AMD EPYC, Intel Xeon)."]}